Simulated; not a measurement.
{"formula": "Y3FeCo8", "space_group": "R-3m", "property": "magnetocrystalline anisotropy and orbital moments", "method": {"name": "r²SCAN with spin–orbit coupling, in the projected form, by second variation, summed by tetrahedra, without the spins' canting", "program": "dft", "known_error": "On 20 ferromagnetic metals in our tests, given their measured structures and orders, it had the measured easy direction for 16 and the anisotropy constant within a factor of two for 10, but another order can reverse its sign. r²SCAN has no unique form for spins that can tilt. On 60 random magnets with small cells, in the DFT code but with smearing, older PAW data and coarser k-meshes, the spin–orbit part in its multicollinear form, which we trust less, differed from the projected form's by a median of 21%, and had the other sign for 6."}, "notes": ["The anisotropy field is 2K/M, the magnetic hardness is √(K/μ₀M²), and the bound on the energy product is for a coercivity as large as that field.", "The anisotropy is for 0 K, and includes the dipolar energy. We haven't tested the orbital moments against measurements.", "An element's sites are numbered as they come in the structure.", "The remaining notes are on the crystal's structure and ground state.", "r²SCAN puts the magnetic metals Cr, Fe and Co too low in energy beside many of their compounds, so one that has been made can seem unstable, most of all where that element is among its competing phases.", "r²SCAN can give a metal moments that are too large, or that the real one lacks, and can choose the wrong order."], "structure": {"cell": {"a": 5.085, "c": 23.713}, "sites": [["Y", "3a", 0, 0, 0], ["Y", "6c", 0, 0, 0.142], ["Fe", "3b", 0, 0, 0.5], ["Co", "6c", 0, 0, 0.3303], ["Co", "18h", 0.1691, 0.8309, 0.2528]], "relaxed_in": "r²SCAN", "starting_structure": "a calculated one from the Open Quantum Materials Database"}, "values": {"anisotropy_constant_MJ_per_m3": 2.52, "anisotropy_energy_meV_per_magnetic_atom": 0.31, "easy_axis": "c", "direction_is_clear_of_the_k_point_error": true, "anisotropy_field_T": 7.3, "magnetic_hardness_parameter": 2.06, "bound_on_the_energy_product_kJ_per_m3": 148, "spin_magnetisation_T": 0.86, "orbital_moments_μB": {"spins along c": {"Y1": -0.032, "Y2": -0.018, "Fe": 0.052, "Co1": 0.131, "Co2": 0.102}, "spins along a": {"Y1": -0.021, "Y2": -0.015, "Fe": 0.05, "Co1": 0.085, "Co2": 0.095}}}, "ground_state": {"method": "r²SCAN", "program": "dft", "energy_above_hull_meV_per_atom": 60, "magnetic_order": "ferromagnetic"}, "notes_on_the_results": {"notes": ["Spin–orbit coupling is added to the collinear state by second variation. In r²SCAN the spin moments within atomic spheres are Y1 −0.28, Y2 −0.36, Fe 2.69, Co1 1.90, Co2 1.69 μB. The magnetic atoms are taken to be those of Fe, Co1 and Co2.", "The easy axis is c. Spins at right angles to it, along a, cost 0.309 meV per magnetic atom more, so K = 2.52 MJ/m³, to within about 0.36 from the k-points and how they are summed.", "In meV per magnetic atom, the energy along a less that along c is made of +0.206 from spin–orbit coupling in second variation with smearing, +0.087 from removing the smearing and +0.016 from the dipolar fields between the atoms (without a sample's shape). Half the change in each element's spin–orbit energy is Y +0.007, Fe −0.013, Co +0.207. That splits what two elements cause together equally between them, and would add up to the first part if second order were exact.", "Orbital moments are means over a site's atoms, projected on orthogonalised (Löwdin) atomic orbitals, in second variation, and positive where parallel to the atom's spin.", "The dipolar part is summed over the spin density of the run without spin–orbit coupling. It leaves out each atom's field on itself, taking an atom to be all the points that lie nearest to it.", "In its projected form, r²SCAN sees the spin density only along the direction that is being tested, so a tilt of the spins away from that direction has no exchange field. Symmetry lets the spins cant when they lie along some of these directions. The projected form leaves out the energy of that canting, which can exceed the whole anisotropy, and reverse its sign.", "By the DFT code's own check, the state without spin–orbit coupling may be unstable. No lower one was sought, and it could have another anisotropy.", "The finest k-mesh has 6,912 points. The directions' energies are summed on it by tetrahedra, which have no smearing but converge more slowly with the k-mesh. The density, the spin and orbital moments and the elements' shares have a Gaussian smearing of 0.1 eV. The PAW data and the cutoff, of 561 eV, are the defaults of the DFT code."]}, "run_times": {"this_property": ["r²SCAN single point (12 atoms, 256 k-points, spin-polarised): 28 s on 4 vCPUs (Intel Xeon).", "NumPy and SciPy, dipolar sum over the spin density: 6 s on 4 vCPUs (Intel Xeon).", "r²SCAN single point with force-theorem magnetic anisotropy, continued from the converged state, 2 runs (12 atoms, 256 k-points, spin-polarised): 4.6 min (2,048-point k-mesh for the non-self-consistent bands) and 11 min (6,912-point k-mesh for the non-self-consistent bands) on 4 vCPUs (Intel Xeon).", "Together these used 63 vCPU-minutes."]}}